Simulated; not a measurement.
{"formula": "Au3Sb", "space_group": "Pmmn", "property": "Mössbauer parameters", "of": {"nucleus": "121Sb"}, "method": {"name": "r²SCAN", "program": "dft", "known_error": "In our tests its isomer shifts missed 16 measured ones by 0.5 mm/s on average, and its quadrupole couplings missed 83 measured ones of various elements, three of them Sb's, by 10% in the median."}, "notes": ["The parameters are for atoms at rest. Velocities are for the γ ray of 37.13 keV. The coupling is eQVzz, for the ground level's tabulated quadrupole moment Q of −543 mb (Stone, IAEA, INDC(NDS)-0833, 2021).", "The isomer shift is against InSb, from the density at the nucleus by a straight line that is fitted to the measured shifts of 16 sites. In our tests that line put InSb itself at +0.47 mm/s, and not at zero. How well it ranks similar crystals hasn't been tested.", "Spin–orbit coupling is left out, which can move the gradients at and beside Au and Sb. In our tests it moved some heavy elements' by next to nothing, and Bi's in Bi₂Se₃ by over half."], "caution": "The crystal's structure or ground state is in some doubt; see the notes after the results.", "values": {"sites": {"Sb": {"isomer_shift_mm_per_s": -2.91, "quadrupole_coupling_mm_per_s": 3.46, "Vzz_1e21_V_per_m2": -7.9, "asymmetry": 0.3, "Vzz_axis": "along b (towards a neighbouring Au)"}}}, "structure": {"origin_choice": 2, "cell": {"a": 3.82, "b": 5.659, "c": 7.6}, "sites": [["Au", "2a", 0.25, 0.25, 0.1548], ["Au", "4e", 0.25, 0.0018, 0.6317], ["Sb", "2b", 0.25, 0.75, 0.1244]], "relaxed_in": "r²SCAN", "starting_structure": "a calculated one from the Alexandria database"}, "ground_state": {"method": "r²SCAN", "program": "dft", "energy_above_hull_meV_per_atom": 88, "magnetic_order": "none"}, "notes_on_the_results": {"notes": ["By Löwdin's projections, Sb's valence shell holds 1.88 s and 3.37 p electrons, of which the p orbital along the axis of Vzz holds 1.15 electrons, and the two across it 1.11 each on average. These counts move charge from anions to cations, so they compare only between sites with like neighbours, and to about 0.03 electron. In our tests an imbalance of under 0.2 electron followed the gradient poorly. In a few test crystals an s electron was worth about −19 mm/s of shift, and a p electron +1.", "The remaining notes are on the crystal's structure and ground state.", "The crystal's relaxation moved far from the starting structure.", "Another structure of this formula, one from Alexandria in space group Pnma, lies 18 meV per atom below the crystal."]}, "run_times": {"this_property": ["r²SCAN single point with electric field gradients, 2 runs (8 atoms): 19 s (1,170 k-points) and 22 s (2,400 k-points) on 16 vCPUs (Intel Xeon).", "r²SCAN single point (8 atoms, 550 k-points): 69 s on 4 vCPUs (Intel Xeon).", "Together these used 16 vCPU-minutes."]}}